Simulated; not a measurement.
{"title": "First ligand exchange, on hydroxylated anatase TiO₂(001), with 4.7 terminal OH per nm²: TiCp₂Cl₂ binds at O–H and loses Cl as HCl", "sort": "first ligand exchange", "process": "Steps of this sort occur in a precursor's half-cycle of atomic layer deposition. These molecules and this surface are one of many combinations that were calculated for comparison, and need not be a working process.", "equation": "O–H* + TiCp₂Cl₂ → O–Ti(C₅H₅)₂Cl* + HCl", "notation": "A star marks what is bound to the surface. Cp is cyclopentadienyl.", "surface": "hydroxylated anatase TiO₂(001), with 4.7 terminal OH per nm²", "molecules": ["TiCp₂Cl₂, dichlorobis(cyclopentadienyl)titanium", "HCl, hydrogen chloride"], "series": [{"series": "on several surfaces: TiCp₂Cl₂ binds at X–H and loses Cl as HCl", "what_changes": "the surface", "here": "hydroxylated anatase TiO₂(001), with 4.7 terminal OH per nm²"}, {"series": "on hydroxylated anatase TiO₂(001), with 4.7 terminal OH per nm²: Ti(C₅H₅)₂L₂ binds at O–H and loses L as HL", "what_changes": "the ligand L", "here": "Cl"}, {"series": "on hydroxylated anatase TiO₂(001), with 4.7 terminal OH per nm²: a precursor of Ti binds at O–H and loses Cl as HCl", "what_changes": "the rest of the precursor", "here": "TiCp₂Cl₂"}], "method": {"slab": "The slab was cut from the bulk crystal, with 4 trilayers, of which the lowest 2 are held. Split water has opened every third row of its Ti–O–Ti bridges, at places that were sought with the learned potential PET-MAD and ranked in r²SCAN+rVV10. Its back has the same ending, which is held too. The cell has r²SCAN+rVV10's own lattice constants. The spacing of the opened rows is this cell's, and the slab leaves out the real clean face's reconstruction. One OH in six gives no hydrogen bond. For this record DFT relaxed all but the 63 held atoms of the slab's 126 (Ti₃₆H₁₂O₇₈), in a periodic cell of 11.33 by 11.33 Å at 90° (1.28 nm²) that is 30 Å high.", "dft": "Plane-wave PAW DFT in our DFT code, with a cutoff of 540 eV (around which the plane waves fade out), a 2×2 mesh of k-points shifted from Γ by 0.5 and 0.5 of a step, Gaussian smearing of 0.01 eV and a dipole correction. Each gas is one molecule in a box, at the same cutoff. Structures were converged on r²SCAN+rVV10's own forces, to 0.03 eV/Å unless a doubt says otherwise, by our optimiser, in which a learned potential only chooses the next point. Each energy is then a single point with a search for lower electronic states, magnetic ones included. The values in HSE06-D3(BJ), rev-vdW-DF2, RPBE and ωB97M-V are such single points on r²SCAN+rVV10's structures, and not those methods' own minima or saddles. RPBE has no dispersion term, so can put a state that dispersion binds, as it does a large adsorbed molecule, far too high.", "search": "Paths were searched with the potential PET-MAD (PET-MAD-S 1.6, learned from r²SCAN without spin), with D3(BJ) added. From 26 choices of reacting atoms it relaxed 224 poses with the bonds half made, tried to climb from 40 of them to saddles, and drove the bonds from 20 other starts, and found 9 paths, repeats included. The choices were of these sorts: at an OH bonded to one Ti, with that group's own hydrogen; at an OH bonded to one Ti, with the proton of a neighbour, an OH bonded to one Ti; at an OH bonded to one Ti, with that group's own hydrogen, from a start that also touches an OH bonded to one Ti; at an OH bonded to one Ti, with that group's own hydrogen, from a start that also touches an O atom bonded to three Ti. A second learned potential made 192 further searches for saddles and relaxed 200 poses of the adsorbed gas. The path that is given began as the second potential's proposal. 6 of the lowest paths were then tried in DFT. Each saddle has a negative curvature in DFT, and was followed down on both sides. A lower path, or another reaction altogether, may exist. Any barrier between the gas and the path's start wasn't searched for in DFT.", "zero_point_terms": "They are harmonic, from the vibrations of 5 atoms at and around the reacting bonds, with all the others held. Each is for r²SCAN+rVV10's own states, and needn't suit a method whose value is between others. None is given for a value whose free molecule isn't wholly among those atoms.", "warnings": "The optimiser's points go through the program's interface for dynamics, which can warn of a trajectory's energy whenever the search jumps to an unrelated structure. A real change of electronic state at a given structure shows against its single point, and is then listed as a doubt."}, "known_errors": ["This sort of step missed our check against measurements. Against 4 measured apparent activation energies, of silanes with silica's OH and of water with Al–CH₃, with zero-point terms added, r²SCAN+rVV10 was off by 0.27 eV on average (31% of their mean size), and too low in 2. On the same structures the error was 0.26 eV (30%) in HSE06-D3(BJ), 0.28 eV (33%) in rev-vdW-DF2, 0.48 eV (56%) in RPBE. Of 5 differences over 0.3 eV between those cases, r²SCAN+rVV10 had the right sign in 3, and was off by 0.45 eV (55%) on average. One reference was measured in supercritical CO₂, and one is our slope through two measured rates. No barrier of a metal precursor, or on a nitride, was checked. As a rough test of energies, one molecule's ligand exchanges in r²SCAN+rVV10 released this share of a whole cycle's measured heat, which includes the film's condensation: 72% for Al₂O₃.", "In 97 random steps of this kind, searched with one potential, a second search with twice the tries found a path more than 0.1 eV lower, or one with no barrier, in 16, where barriers averaged 0.9 eV. Three slower ones hadn't ended, and neither search can find a mechanism that wasn't among its routes.", "On our structures, mostly of non-metals, VASP's single points repeated 133 of r²SCAN+rVV10's barriers to 0.008 eV on average (1% of their mean size), and 159 reaction energies to 0.012 eV (1%). A finer k-mesh moved such values by under 0.01 eV on average (under 1%), and by 0.17 eV at most.", "Energies are electronic ones, extrapolated to no smearing, with no zero-point, thermal or entropy terms and no spin–orbit coupling. They hold for this slab and coverage, and the slab's size wasn't varied for this case."], "doubts": ["Some of these results are doubtful; see the notes after them."], "reacting_bonds": {"site_and_mechanism": "at an OH bonded to one Ti, with that group's own hydrogen", "bonds_to_form": ["H126–Cl148", "Ti127–O123"], "bonds_to_break": ["O123–H126"], "bonds_free_to_break_or_stay": ["Ti127–Cl148"]}, "outcome": "Two saddles were found on the path.", "values": [{"quantity": "barrier", "definition": "The energy of saddle 1 less that of the adsorbed complex. It's the path's largest rise from a minimum to a later saddle. The path itself starts 0.17 eV above the latter, and no barrier between those two was calculated. In RPBE, another of the path's saddles or minima gives a larger value, which is the one given.", "eV": {"HSE06-D3(BJ)": 1.26, "RPBE": 1.43, "ωB97M-V": 1.21}, "zero_point_term_to_add_eV": {"r²SCAN+rVV10": -0.01}}, {"quantity": "saddle's energy from the gas", "definition": "The energy of saddle 1 less that of the reactants apart. It's negative where the saddle lies below the gas's level. In RPBE, another of the path's saddles or minima gives a larger value, which is the one given.", "eV": {"HSE06-D3(BJ)": 0.15, "rev-vdW-DF2": 0.31, "RPBE": 1.37, "ωB97M-V": 0.23}}, {"quantity": "reverse barrier, out of an earlier well", "definition": "The energy of saddle 1 less that of intermediate 1. It's the largest such rise on the way back from the path's end. Intermediate 1 comes before the step's own change is complete, and from the path's end back to it the largest rise is only 0.17 eV in r²SCAN+rVV10.", "eV": {"r²SCAN+rVV10": 1.46, "HSE06-D3(BJ)": 1.48, "rev-vdW-DF2": 1.25, "RPBE": 0.62, "ωB97M-V": 1.58}, "agreement": "The slab's 4 methods with dispersion span 0.33 eV, or 23% of r²SCAN+rVV10's value.", "zero_point_term_to_add_eV": {"r²SCAN+rVV10": -0.03}}, {"quantity": "adsorption energy", "definition": "The energy of the adsorbed complex less that of the reactants apart. It's negative where the gas binds, before it reacts. Only places near the reacting sites were searched.", "eV": {"r²SCAN+rVV10": -0.93, "HSE06-D3(BJ)": -1.11, "rev-vdW-DF2": -0.82, "RPBE": -0.06, "ωB97M-V": -0.98}, "agreement": "The slab's 4 methods with dispersion agree on the sign, and span 0.29 eV, or 31% of r²SCAN+rVV10's value. RPBE, without dispersion, has the same sign as r²SCAN+rVV10."}, {"quantity": "reaction energy", "definition": "The energy of the products apart less that of the reactants apart. It's negative where the step releases energy. The surface after was relaxed from this path's end, and may not be in its lowest form.", "eV": {"r²SCAN+rVV10": -0.36, "HSE06-D3(BJ)": -0.49, "rev-vdW-DF2": -0.25, "RPBE": 0.71, "ωB97M-V": -0.42}, "agreement": "The slab's 4 methods with dispersion agree on the sign, and span 0.24 eV, or 67% of r²SCAN+rVV10's value. RPBE, without dispersion, has the opposite sign to r²SCAN+rVV10."}, {"quantity": "reaction energy before anything leaves", "definition": "The energy of the path's end less that of the reactants apart.", "eV": {"r²SCAN+rVV10": -0.67, "HSE06-D3(BJ)": -0.82, "rev-vdW-DF2": -0.5, "RPBE": 0.92, "ωB97M-V": -0.72}, "agreement": "The slab's 4 methods with dispersion agree on the sign, and span 0.32 eV, or 48% of r²SCAN+rVV10's value. RPBE, without dispersion, has the opposite sign to r²SCAN+rVV10."}, {"quantity": "desorption energy of what leaves", "definition": "The energy of the products apart less that of the path's end. It includes the surface's relaxation afterwards, and no barrier to it was searched for.", "eV": {"r²SCAN+rVV10": 0.32, "HSE06-D3(BJ)": 0.33, "rev-vdW-DF2": 0.26, "RPBE": -0.21, "ωB97M-V": 0.3}, "agreement": "The slab's 4 methods with dispersion agree on the sign, and span 0.07 eV, or 22% of r²SCAN+rVV10's value. RPBE, without dispersion, has the opposite sign to r²SCAN+rVV10.", "zero_point_term_to_add_eV": {"r²SCAN+rVV10": -0.05}}], "notes": ["A separate search over sites and conformers found no product of this equation alone that lies more than 0.05 eV below this path's.", "DFT's first path began with a bond already parted or formed, and the way there raised its top to +0.19 eV from the reactants apart in r²SCAN+rVV10. It then tried the proposed paths that start whole and whose saddles lay below that. That gave a path whose saddles and end reach +0.08 eV, and whose last energy, with any further reactions, is -0.38 eV. It was less sound or not clearly better, so this record gives the first. The first's last energy is -0.36 eV.", "No rate is given, since the barrier or the vibrations that were calculated don't support one."], "states": {"about": "All of these are r²SCAN+rVV10's, unless a key names another method. An atom's number is its place in the cell, and a bonded neighbour is any atom within about 1.3 times the sum of the covalent radii, which at a saddle can be a mere contact. Energies count from the surface before the step, with any arriving gas far away. An imaginary wavenumber is from DFT's curvature along a direction that the optimiser's model gave, so its size is a lower limit. Stiff vibrations are the harmonic ones above 1300 cm⁻¹, of the atoms around the reacting bonds alone. A slab's gap and edges are those of the whole thin slab at its k-points, surface states and underside included, so they aren't the material's own. Those points omit Γ, so they can overstate even the slab's gap, and serve only to compare states. Where a molecule has no bound empty level, its LUMO is a state of its box. The dipole is the whole cell's, and is positive where its positive end is on top.", "in_order": [{"state": "the surface before the step", "is": "a minimum", "lengths_Å": {"O123–H126": 0.96}, "stiff_vibrations_per_cm": [3816], "bonded_neighbours_Å": {"O123": "H126 0.96, Ti106 1.85", "H126": "O123 0.96"}, "bader_charges_e": {"O123": -1.17, "H126": 0.61}, "gap_eV": {"r²SCAN+rVV10": 3.1, "HSE06-D3(BJ)": 4.25}, "band_edges_from_the_vacuum_eV": {"r²SCAN+rVV10": {"highest_filled": -8.0, "lowest_empty": -4.9}, "HSE06-D3(BJ)": {"highest_filled": -8.79, "lowest_empty": -4.54}}, "dipole_e_Å": 0.01}, {"state": "the arriving gas", "is": "a molecule of TiC₁₀H₁₀Cl₂", "lengths_Å": {"Ti127–Cl148": 2.32}, "bonded_neighbours_Å": {"Ti127": "Cl148 2.32, Cl149 2.32, 10 C at 2.37 to 2.42", "Cl148": "Ti127 2.32"}, "bader_charges_e": {"Ti127": 1.87, "Cl148": -0.63}, "homo_lumo_gap_eV": {"r²SCAN+rVV10": 2.53, "HSE06-D3(BJ)": 3.51}}, {"state": "the adsorbed complex", "is": "a minimum off the path, the lowest that was found with the gas whole, which may lie at another site", "energy_eV": -0.93, "lengths_Å": {"Ti127–Cl148": 2.43, "Cl148–H125": 2.08, "Cl148–H126": 2.37}, "stiff_vibrations_per_cm": [3644], "bonded_neighbours_Å": {"H125": "O118 0.99", "H126": "O123 0.97", "Ti127": "Cl149 2.31, Cl148 2.43, 10 C at 2.35 to 2.41", "Cl148": "Ti127 2.43"}, "bader_charges_e": {"H125": 0.61, "H126": 0.62, "Ti127": 1.86, "Cl148": -0.67, "sum over the atoms from the gas": 0.07}, "gap_eV": {"r²SCAN+rVV10": 1.51, "HSE06-D3(BJ)": 2.29}, "dipole_e_Å": 0.2}, {"state": "the path's start", "is": "a minimum", "energy_eV": -0.75, "lengths_Å": {"H126–Cl148": 2.3, "Ti127–O123": 4.36, "O123–H126": 0.98, "Ti127–Cl148": 2.34}}, {"state": "saddle 1", "is": "a saddle", "lengths_Å": {"H126–Cl148": 1.94, "Ti127–O123": 2.74, "O123–H126": 0.99, "Ti127–Cl148": 2.51}, "angles_deg": {"O123–H126–Cl148": 150, "Ti127–Cl148–H126": 71, "H126–O123–Ti127": 73, "Cl148–Ti127–O123": 65}, "imaginary_wavenumber_per_cm": 51, "stiff_vibrations_per_cm": [3297], "bonded_neighbours_Å": {"O123": "H126 0.99, Ti106 1.85", "H126": "O123 0.99", "Ti127": "10 C at 2.34 to 2.44, Cl149 2.51, Cl148 2.51", "Cl148": "Ti127 2.51"}, "bader_charges_e": {"O123": -1.19, "H126": 0.6, "Ti127": 1.85, "Cl148": -0.64}, "gap_eV": {"r²SCAN+rVV10": 2.27, "HSE06-D3(BJ)": 3.13}, "dipole_e_Å": 1.02}, {"state": "intermediate 1", "is": "a minimum", "energy_eV": -1.27, "lengths_Å": {"H126–Cl148": 2.26, "Ti127–O123": 2.0, "O123–H126": 0.98, "Ti127–Cl148": 4.24}, "stiff_vibrations_per_cm": [3413], "bonded_neighbours_Å": {"O123": "H126 0.98, Ti127 2.00, Ti106 2.07", "H126": "O123 0.98", "Ti127": "O123 2.00, 10 C at 2.35 to 2.42, Cl149 2.38", "Cl148": "Ti100 2.36"}, "bader_charges_e": {"O123": -1.25, "H126": 0.61, "Ti127": 1.91, "Cl148": -0.66}, "gap_eV": {"r²SCAN+rVV10": 2.44, "HSE06-D3(BJ)": 3.28}, "dipole_e_Å": 1.07, "other_bonds_since_the_reactants": "Ti100–Cl148 and Ti106–O116 formed"}, {"state": "saddle 2", "is": "a saddle", "energy_eV": -0.5, "lengths_Å": {"H126–Cl148": 1.35, "Ti127–O123": 1.89, "O123–H126": 1.75, "Ti127–Cl148": 3.93}, "angles_deg": {"O123–H126–Cl148": 179, "Ti127–Cl148–H126": 29, "H126–O123–Ti127": 102, "Cl148–Ti127–O123": 51}, "imaginary_wavenumber_per_cm": 95, "stiff_vibrations_per_cm": [1998], "bonded_neighbours_Å": {"O123": "Ti106 1.88, Ti127 1.89", "H126": "Cl148 1.35", "Ti127": "O123 1.89, 10 C at 2.36 to 2.42, Cl149 2.44", "Cl148": "H126 1.35, Ti100 2.69"}, "bader_charges_e": {"O123": -1.16, "H126": 0.42, "Ti127": 1.93, "Cl148": -0.42}, "gap_eV": {"r²SCAN+rVV10": 1.99, "HSE06-D3(BJ)": 2.79}, "dipole_e_Å": 0.91, "other_bonds_since_the_reactants": "Ti100–Cl148 and Ti106–O116 formed"}, {"state": "the path's end", "is": "a minimum", "energy_eV": -0.67, "lengths_Å": {"H126–Cl148": 1.3, "Ti127–O123": 1.89, "O123–H126": 3.22, "Ti127–Cl148": 4.52}, "stiff_vibrations_per_cm": [2628], "bonded_neighbours_Å": {"O123": "Ti106 1.77, Ti127 1.89", "H126": "Cl148 1.30", "Ti127": "O123 1.89, 10 C at 2.36 to 2.42, Cl149 2.43", "Cl148": "H126 1.30"}, "bader_charges_e": {"O123": -1.08, "H126": 0.35, "Ti127": 1.93, "Cl148": -0.36}, "gap_eV": {"r²SCAN+rVV10": 1.81, "HSE06-D3(BJ)": 2.6}, "dipole_e_Å": 0.7}, {"state": "the surface after the step", "is": "a minimum", "lengths_Å": {"Ti127–O123": 1.88}, "bonded_neighbours_Å": {"O123": "Ti106 1.77, Ti127 1.88", "Ti127": "O123 1.88, 10 C at 2.35 to 2.41, Cl149 2.43"}, "bader_charges_e": {"O123": -1.08, "Ti127": 1.93}, "gap_eV": {"r²SCAN+rVV10": 1.8, "HSE06-D3(BJ)": 2.59}, "band_edges_from_the_vacuum_eV": {"r²SCAN+rVV10": {"highest_filled": -5.67, "lowest_empty": -3.87}, "HSE06-D3(BJ)": {"highest_filled": -6.08, "lowest_empty": -3.49}}, "dipole_e_Å": 0.74}, {"state": "the leaving gas", "is": "a molecule of HCl", "lengths_Å": {"H126–Cl148": 1.28}, "stiff_vibrations_per_cm": [2968], "bonded_neighbours_Å": {"H126": "Cl148 1.28", "Cl148": "H126 1.28"}, "bader_charges_e": {"H126": 0.29, "Cl148": -0.29}, "homo_lumo_gap_eV": {"r²SCAN+rVV10": 7.77, "HSE06-D3(BJ)": 8.29}}]}, "structures": {"about": "Positions in Å of the reacting groups and the atoms that hold them, with the vacuum along +z. The slab is periodic in its plane, so two bonded atoms may be printed a cell apart. The minima and saddles are r²SCAN+rVV10's.", "the path's start": "Ti100 11.32 -1.92 15.34; Ti106 11.31 1.43 15.52; O123 11.34 2.47 17.03; H126 11.85 2.11 17.78; Ti127 13.69 1.84 20.65; C128 13.04 2.17 22.90; C129 12.83 0.79 22.59; C130 11.79 0.72 21.65; C131 11.38 2.03 21.34; C132 12.14 2.92 22.14; H133 13.76 2.56 23.60; H134 13.37 -0.05 23.01; H135 11.42 -0.18 21.18; H136 10.66 2.32 20.59; H137 12.08 4.00 22.11; C138 15.90 2.51 19.95; C139 15.76 1.16 19.60; C140 15.59 0.41 20.79; C141 15.66 1.30 21.88; C142 15.80 2.61 21.36; H143 16.00 3.33 19.26; H144 15.73 0.76 18.60; H145 15.42 -0.66 20.85; H146 15.58 1.04 22.92; H147 15.85 3.53 21.93; Cl148 12.95 0.45 18.92; Cl149 13.25 3.84 19.53", "saddle 1": "Ti100 11.32 -2.04 15.33; Ti106 11.33 1.49 15.62; O123 11.39 1.93 17.42; H126 11.33 1.04 17.84; Ti127 12.07 2.22 20.05; C128 10.74 2.97 21.89; C129 10.25 1.72 21.44; C130 9.68 1.92 20.15; C131 9.88 3.26 19.79; C132 10.53 3.91 20.86; H133 11.19 3.18 22.84; H134 10.29 0.79 21.97; H135 9.25 1.16 19.53; H136 9.62 3.70 18.84; H137 10.84 4.94 20.88; C138 14.46 2.62 20.16; C139 14.29 1.23 20.02; C140 13.64 0.75 21.19; C141 13.38 1.85 22.02; C142 13.84 3.02 21.37; H143 14.92 3.26 19.43; H144 14.59 0.64 19.16; H145 13.36 -0.27 21.38; H146 12.90 1.79 22.99; H147 13.77 4.03 21.73; Cl148 11.65 -0.15 19.34; Cl149 12.58 4.35 18.83", "saddle 2": "Ti100 11.30 -2.07 15.36; Ti106 11.35 1.59 15.63; O123 11.47 1.57 17.50; H126 11.15 -0.13 17.74; Ti127 11.61 2.18 19.28; C128 10.05 2.66 21.04; C129 9.69 1.42 20.44; C130 9.27 1.68 19.12; C131 9.41 3.06 18.88; C132 9.87 3.66 20.07; H133 10.40 2.81 22.05; H134 9.71 0.45 20.92; H135 8.95 0.94 18.40; H136 9.25 3.57 17.95; H137 10.08 4.71 20.20; C138 13.99 1.84 19.54; C139 13.44 0.60 19.22; C140 12.55 0.23 20.26; C141 12.62 1.23 21.26; C142 13.48 2.24 20.81; H143 14.66 2.40 18.91; H144 13.61 0.06 18.30; H145 11.97 -0.67 20.31; H146 12.08 1.23 22.19; H147 13.70 3.17 21.31; Cl148 10.91 -1.45 17.95; Cl149 12.47 4.41 18.82", "the path's end": "Ti100 11.32 -2.00 15.33; Ti106 11.33 1.44 15.70; O123 11.48 2.01 17.37; H126 10.07 -0.88 17.57; Ti127 11.63 2.17 19.25; C128 10.18 2.71 21.05; C129 9.67 1.55 20.42; C130 9.27 1.89 19.12; C131 9.51 3.27 18.93; C132 10.06 3.78 20.13; H133 10.57 2.78 22.05; H134 9.60 0.56 20.86; H135 8.86 1.22 18.38; H136 9.37 3.84 18.02; H137 10.38 4.79 20.29; C138 13.88 1.34 19.29; C139 13.06 0.28 18.87; C140 12.17 -0.03 19.92; C141 12.49 0.80 21.02; C142 13.53 1.66 20.63; H143 14.62 1.84 18.68; H144 13.06 -0.16 17.89; H145 11.41 -0.80 19.90; H146 12.00 0.80 21.98; H147 13.96 2.45 21.22; Cl148 9.44 -1.69 18.37; Cl149 12.84 4.28 19.14"}, "notes_on_the_results": {"doubts": ["Another proposed path, which might be lower, came to nothing in DFT. It reacted in another way first."]}, "run_times": ["search for the step's paths with the learned potential PET-MAD and D3(BJ) (149 atoms): 9,529 s on 16 vCPUs (AMD EPYC).", "first guesses at the step's saddles with the learned potential PET-MAD and D3(BJ) (149 atoms): 803 s on 16 vCPUs (AMD EPYC).", "searches for saddles and their ends with a learned potential, and not DFT, 3 runs (149 atoms): 15 to 423 s each on one shared H100.", "turning groups about their bonds, with no energies: 3 s on 4 vCPUs (Intel Xeon).", "relaxations with a learned potential, and not DFT, 2 runs (147 to 149 atoms): 47 to 49 s each on one shared H100.", "checks of the proposed structures with the learned potential PET-MAD and D3(BJ), 2 runs (149 atoms): 81 to 409 s each on 8 vCPUs (AMD EPYC, Intel Xeon).", "r²SCAN+rVV10 relaxation in our DFT code, with the learned potential PET-MAD choosing the steps, 12 runs (126 to 149 atoms): 88 to 547 s each on 16 vCPUs (AMD EPYC, Intel Xeon).", "r²SCAN+rVV10 single point in our DFT code, with a search for lower electronic states, 23 runs (126 to 149 atoms): 220 to 1,992 s each on 16 vCPUs (AMD EPYC, AMD EPYC 9755, Intel Xeon, Intel Xeon 6975P-C).", "r²SCAN+rVV10 relaxation of a molecule in our DFT code, with the learned potential PET-MAD choosing the steps, 3 runs (2 to 23 atoms): 13 to 42 s each on 8 vCPUs (AMD EPYC).", "r²SCAN+rVV10 single point of a molecule in our DFT code, with a search for lower electronic states, 3 runs (2 to 23 atoms): 13 to 60 s each on 8 vCPUs (AMD EPYC, Intel Xeon 6975P-C).", "r²SCAN+rVV10 search for saddles and their ends in our DFT code, with the learned potential PET-MAD choosing the steps, 4 runs (149 atoms): 3,097 to 24,212 s each on 16 vCPUs (AMD EPYC, Intel Xeon).", "search for the lowest product with the learned potential PET-MAD and D3(BJ) (149 atoms): 859 s on 16 vCPUs (AMD EPYC).", "rev-vdW-DF2 single point of a molecule in our DFT code, with a search for lower electronic states, 3 runs (2 to 23 atoms): 18 to 38 s each on 8 vCPUs (AMD EPYC 9755).", "RPBE single point of a molecule in our DFT code, with a search for lower electronic states, 3 runs (2 to 23 atoms): 10 to 37 s each on 8 vCPUs (Intel Xeon).", "HSE06-D3(BJ) single point of a molecule in our DFT code, with a search for lower electronic states (23 atoms): 65 s on 16 vCPUs (Intel Xeon).", "ωB97M-V single point of a molecule in our DFT code, with a search for lower electronic states (23 atoms): 84 s on 16 vCPUs (AMD EPYC).", "HSE06-D3(BJ) single point of a molecule in our DFT code, with a search for lower electronic states, 2 runs (2 atoms): 18 to 25 s each on 8 vCPUs (Intel Xeon).", "ωB97M-V single point of a molecule in our DFT code, with a search for lower electronic states, 2 runs (2 atoms): 59 to 60 s each on 8 vCPUs (AMD EPYC 9755, Intel Xeon).", "rev-vdW-DF2 single point in our DFT code, with a search for lower electronic states (126 atoms): 188 s on 16 vCPUs (AMD EPYC).", "RPBE single point in our DFT code, with a search for lower electronic states (126 atoms): 149 s on 16 vCPUs (AMD EPYC).", "HSE06-D3(BJ) single point in our DFT code, with a search for lower electronic states (126 atoms): 33 s on one H200.", "ωB97M-V single point in our DFT code, with a search for lower electronic states (126 atoms): 94 s on one H100.", "rev-vdW-DF2 single points on 6 structures in our DFT code, with a search for lower electronic states, 2 runs (149 atoms): 792 to 1,629 s each on 16 vCPUs (AMD EPYC, AMD EPYC 9755).", "RPBE single points on 6 structures in our DFT code, with a search for lower electronic states, 2 runs (149 atoms): 949 to 1,291 s each on 16 vCPUs (AMD EPYC, Intel Xeon).", "a run of our DFT code that needed more memory, 2 runs (147 atoms): 585 to 2,199 s each on 16 vCPUs (AMD EPYC).", "HSE06-D3(BJ) single points on 6 structures in our DFT code, with a search for lower electronic states, 2 runs (149 atoms): 235 to 285 s each on one H100.", "ωB97M-V single points on 6 structures in our DFT code, with a search for lower electronic states, 2 runs (149 atoms): 766 to 780 s each on one H100.", "r²SCAN+rVV10 force constants by finite differences in our DFT code, 14 runs (126 to 149 atoms): 400 to 2,436 s each on 16 vCPUs (AMD EPYC, AMD EPYC 9755, Intel Xeon, Intel Xeon 6975P-C).", "r²SCAN+rVV10 force constants by finite differences in our DFT code, 4 runs (2 to 23 atoms): 44 to 68 s each on 8 vCPUs (AMD EPYC, Intel Xeon)."]}